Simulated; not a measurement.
{"formula": "Zn6InGa8", "space_group": "R-3", "property": "electric field gradients and quadrupole couplings", "method": {"name": "r²SCAN", "program": "dft", "known_error": "In our tests on 74 crystals, 83 quadrupole couplings of various elements lay typically 10% from the measured ones, and within 25% four times in five, though small ones can be far off."}, "notes": ["The gradients are for atoms at rest. Vzz is the tensor's principal value of largest size. A coupling is the size of eQVzz/h, for the isotope's tabulated quadrupole moment Q (Stone, IAEA, INDC(NDS)-0833, 2021). A site's number counts its element's sites in the structure's order.", "Spin–orbit coupling is left out, which can move the gradients at and beside In. In our tests it moved some heavy elements' by next to nothing, and Bi's in Bi₂Se₃ by over half."], "caution": "Some of these results are doubtful; see the notes after them.", "structure": {"cell": {"a": 8.061, "c": 14.119}, "sites": [["Zn", "18f", 0.0089, 0.1985, 0.6358], ["In", "3a", 0, 0, 0], ["Ga", "6c", 0, 0, 0.2072], ["Ga", "18f", 0.0087, 0.3339, 0.1333]], "relaxed_in": "r²SCAN", "starting_structure": "a calculated one from the Alexandria database"}, "values": {"sites": {"Zn": {"Vzz_1e21_V_per_m2": -2.88, "asymmetry": 0.47, "isotope": "67Zn", "quadrupole_coupling_size_MHz": 8.5, "highest_NQR_line_MHz": 2.45}, "In": {"Vzz_1e21_V_per_m2": -6.74, "asymmetry": 0.0, "isotope": "115In", "quadrupole_coupling_size_MHz": 126, "highest_NQR_line_MHz": 21.0}, "Ga1": {"Vzz_1e21_V_per_m2": -2.0, "asymmetry": 0.0, "Vzz_axis": "along c (towards a neighbouring In)", "isotope": "69Ga", "quadrupole_coupling_size_MHz": 8.28, "highest_NQR_line_MHz": 4.14}, "Ga2": {"Vzz_1e21_V_per_m2": -4.95, "asymmetry": 0.67, "Vzz_axis": "towards a neighbouring Zn", "isotope": "69Ga", "quadrupole_coupling_size_MHz": 20.5, "highest_NQR_line_MHz": 11.0}}}, "ground_state": {"method": "r²SCAN", "program": "dft", "energy_above_hull_meV_per_atom": 86, "magnetic_order": "none"}, "notes_on_the_results": {"notes": ["By Löwdin's projections, Ga1's p orbital along the axis of Vzz holds 0.91 electrons, and the two across it 0.69 each on average; Ga2's p orbital along the axis of Vzz holds 0.97 electrons, and the two across it 0.74 each on average. These counts move charge from anions to cations, so they compare only between sites with like neighbours, and to about 0.03 electron. In our tests such counts followed large changes of a gradient, but not always those of about 10%.", "At Zn and In, a coarser mesh of k-points may change the gradient by up to a quarter, or by 0.04 × 10²¹ V/m² where it is small."]}, "run_times": {"this_property": ["r²SCAN single point with electric field gradients, 2 runs (15 atoms): 13 s (400 k-points) and 15 s (704 k-points) on 16 vCPUs (AMD EPYC).", "r²SCAN single point (15 atoms, 400 k-points): 17 s on 16 vCPUs (AMD EPYC).", "Together these used 12 vCPU-minutes."]}}